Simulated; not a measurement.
{"material": "RuAl(110) on LaAlO₃(10−10) (rhombohedral perovskite structure)", "family": "metal films on oxides and halides", "design": {"metal": "RuAl(110)", "substrate": "LaAlO3(10-10)"}, "interface": "RuAl(110) on LaAlO₃(10−10) (rhombohedral perovskite structure)", "metal_structure": "caesium chloride", "model": "A clean film on a clean face, at 0 K. It is strained to a common cell with at least six of its atoms to a layer, and never to a smaller one or a multiple of that, even where the two lattices match, so it usually meets the face at many different sites. The work of adhesion is the work to part them, or twice the metal's surface energy if that is less. The contact angle follows from it by the Young–Dupré equation.", "method": "r²SCAN+rVV10 with PAW at 450 eV, in the DFT code. The learned potential PET-MAD searched for the face's reconstruction and the film's placing, and DFT relaxed the lowest that it found, with the ceramic's lower half held and the film's outer layers rigid. There is no dipole correction. Each material's crystal and surface energy, and an insulator's band edges, were calculated once beforehand, and aren't among this design's timed runs.", "check_against_measurements": {"summary": "The work of adhesion was compared with published wetting, mostly read at second hand (Harding 1970, Ogino 1973, Li 1992, Gladkikh 2015, and others). Nearly all is of liquid drops, whose works were divided by 0.78, the median ratio of the liquids' measured tensions to the calculated surface energies. On 46 pairs, changes were 0.73 J/m² off, against 0.84 for predicting none, but changes of substrate alone were no better than predicting none, and Fe, Co and Ni on silica came out about 1 J/m² too low. So the least change is supported only for a change of metal. A single contact angle, fitted to all pairs, does better, at 0.60. Pairs that reacted in the laboratory were left out, though some are allowed here, such as Ti on MgO. The angle was not scored, and the height and the barrier are unchecked. Three pairs that were found later, on Y₂O₃ and BaTiO₃, were missed by 0.4 to 0.6 J/m², and leave those figures nearly as they are. Only 16 of the listed crystals were compared, so the rest are unchecked, as are films of Sb, Bi and compounds.", "properties": {"work of adhesion": {"bar": "missed, with an error in a change of 0.73 J/m² where at most 0.45 was allowed, and 73% of signs right where 80% were needed", "least_change_taken_as_resolved": "0.8 J/m²"}}, "failed": {"a work of adhesion's change between two substrates": "an error in a change of 0.68 J/m², against a bar of 0.45 and 0.60 for predicting no change"}}, "warnings": ["The film is perfectly ordered, and none of its elements is let gather at a face. Its contact angle is only formal."], "work_of_adhesion_J_per_m2": 1.25, "work_to_part_J_per_m2": 1.25, "work_to_part_before_sides_relax_J_per_m2": 2.23, "work_to_part_by_PET_MAD_J_per_m2": 0.95, "given_back_as_sides_relax_J_per_m2": {"film": 0.27, "ceramic": 0.71}, "contact_angle_degrees": 122, "metal_surface_energy_J_per_m2": 2.7, "ceramic_surface_energy_mean_of_both_faces_J_per_m2": 1.86, "first_layer_above_highest_ceramic_atom_angstrom": 1.53, "first_layer_to_nearest_ceramic_atom": {"Al–O": {"least_angstrom": 1.85, "mean_angstrom": 2.8, "film_atoms": 11, "film_atoms_near_the_least": 3, "near_means_within_angstrom": 0.35}, "Al–La": {"least_angstrom": 2.9, "mean_angstrom": 3.48, "film_atoms": 11, "film_atoms_near_the_least": 4, "near_means_within_angstrom": 0.35}, "Al–Al": {"least_angstrom": 3.19, "mean_angstrom": 3.56, "film_atoms": 11, "film_atoms_near_the_least": 7, "near_means_within_angstrom": 0.35}, "Ru–O": {"least_angstrom": 2.03, "mean_angstrom": 2.48, "film_atoms": 11, "film_atoms_near_the_least": 7, "near_means_within_angstrom": 0.35}, "Ru–La": {"least_angstrom": 3.29, "mean_angstrom": 3.47, "film_atoms": 11, "film_atoms_near_the_least": 9, "near_means_within_angstrom": 0.35}, "Ru–Al": {"least_angstrom": 2.52, "mean_angstrom": 3.2, "film_atoms": 11, "film_atoms_near_the_least": 4, "near_means_within_angstrom": 0.35}}, "in_the_top_angstrom_of_a_cell_of_the_bare_face": "2 O and 2 La", "area_angstrom2": 140.0, "film_principal_strains": [0.0536, -0.0362], "angle_as_laid_between_film_shortest_in_plane_bond_and_face_shortest_repeat_degrees": 0.0, "k_mesh": [5, 1, 1], "electron_barrier_with_HSE06_edges_eV": 1.99, "ceramic_HSE06_gap_on_its_mesh_eV": 5.29, "barrier_range_over_the_middle_atoms_eV": 0.6, "barrier_definition": "The bulk's HSE06 conduction edge, lined up on the electrostatic potential at the slab's middle atoms, less the slab's r²SCAN+rVV10 Fermi level. The range is the span of those atoms' line-ups. That span is between single sites of a thin, relaxed slab, and isn't the mean's error. In 173 test designs the innermost atoms alone moved the mean by at most about 0.25 eV.", "bulk_HSE06_and_r2SCAN_edges_seconds_on_16_CPUs": 36, "crystals": ["LaAlO₃ is indexed in R-3c, with a = 5.353 Å, c = 13.077 Å, as DFT relaxed it. It started from the Crystallography Open Database's entry 1521190, which PET-MAD relaxed first.", "RuAl is indexed in Pm-3m, with a = 2.977 Å, as DFT relaxed it. It started from the Crystallography Open Database's entry 1527371, which PET-MAD relaxed first."], "structure_relaxed_by_PET_MAD": {"cell_angstrom": [[-2.028, 4.954, 0.0], [-24.205, -9.908, 0.0], [0.0, 0.0, 28.38]], "elements": ["O", "O", "O", "O", "O", "O", "La", "La", "La", "La", "Al", "Al", "Al", "Al", "O", "O", "O", "O", "O", "O", "O", "O", "O", "O", "O", "O", "La", "La", "La", "La", "Al", "Al", "Al", "Al", "O", "O", "O", "O", "O", "O", "O", "O", "O", "O", "O", "O", "La", "La", "La", "La", "Al", "Al", "Al", "Al", "O", "O", "O", "O", "O", "O", "O", "O", "O", "O", "O", "O", "La", "La", "La", "La", "Al", "Al", "Al", "Al", "O", "O", "O", "O", "O", "O", "O", "O", "O", "O", "O", "O", "La", "La", "La", "La", "Al", "Al", "Al", "Al", "O", "O", "O", "O", "O", "O", "O", "O", "O", "O", "O", "O", "La", "La", "La", "La", "Al", "Al", "Al", "Al", "O", "O", "O", "O", "O", "O", "Al", "Al", "Al", "Al", "Al", "Al", "Al", "Al", "Al", "Al", "Al", "Ru", "Ru", "Ru", "Ru", "Ru", "Ru", "Ru", "Ru", "Ru", "Ru", "Ru", "Al", "Al", "Al", "Al", "Al", "Al", "Al", "Al", "Al", "Al", "Al", "Ru", "Ru", "Ru", "Ru", "Ru", "Ru", "Ru", "Ru", "Ru", "Ru", "Ru", "Al", "Al", "Al", "Al", "Al", "Al", "Al", "Al", "Al", "Al", "Al", "Ru", "Ru", "Ru", "Ru", "Ru", "Ru", "Ru", "Ru", "Ru", "Ru", "Ru", "Al", "Al", "Al", "Al", "Al", "Al", "Al", "Al", "Al", "Al", "Al", "Ru", "Ru", "Ru", "Ru", "Ru", "Ru", "Ru", "Ru", "Ru", "Ru", "Ru"], "positions_angstrom": [[-9.143, -3.412, 5.501], [-21.245, -8.366, 5.501], [-4.887, 3.45, 5.5], [-16.99, -1.504, 5.5], [-2.165, 1.704, 6.619], [-14.267, -3.25, 6.619], [-9.204, 1.975, 6.414], [-21.306, -2.979, 6.414], [-1.154, -0.43, 6.414], [-13.257, -5.385, 6.414], [-4.099, -1.662, 6.667], [-16.202, -6.616, 6.667], [-12.167, 0.79, 6.666], [-24.27, -4.164, 6.666], [-8.427, -0.256, 6.62], [-20.53, -5.211, 6.62], [-12.676, -0.862, 6.94], [-24.778, -5.816, 6.94], [-5.618, -0.837, 6.94], [-17.72, -5.791, 6.94], [-6.52, 1.701, 7.312], [-18.623, -3.254, 7.312], [-11.534, -3.302, 7.31], [-23.637, -8.256, 7.31], [-11.018, 1.032, 8.05], [-23.121, -3.922, 8.05], [-4.028, 1.285, 8.011], [-16.13, -3.669, 8.011], [-10.05, -1.262, 8.011], [-22.152, -6.216, 8.011], [-1.026, 2.49, 7.869], [-13.128, -2.465, 7.869], [-7.066, -0.016, 7.87], [-19.168, -4.97, 7.87], [-3.108, -1.03, 8.05], [-15.211, -5.984, 8.05], [-7.554, -1.738, 8.636], [-19.656, -6.692, 8.636], [-2.582, 3.373, 8.636], [-14.684, -1.581, 8.636], [-1.46, 0.888, 8.992], [-13.562, -4.066, 8.992], [-8.498, 0.82, 8.993], [-20.601, -4.134, 8.993], [-5.961, 0.223, 9.473], [-18.064, -4.731, 9.473], [-11.146, -4.558, 9.594], [-23.248, -9.512, 9.594], [-7.12, 2.866, 9.595], [-19.222, -2.089, 9.595], [-10.082, 1.654, 9.596], [-22.185, -3.3, 9.596], [-2.006, -0.817, 9.596], [-14.108, -5.771, 9.596], [-12.173, -1.861, 9.473], [-24.276, -6.816, 9.473], [-4.518, 2.408, 10.194], [-16.621, -2.546, 10.194], [-9.612, -2.408, 10.194], [-21.715, -7.362, 10.194], [-10.585, 0.07, 10.528], [-22.648, -4.898, 10.478], [-3.472, -0.031, 10.487], [-15.562, -4.97, 10.489], [-2.984, 4.382, 11.144], [-15.066, -0.621, 11.177], [-8.05, -0.402, 11.055], [-20.144, -5.376, 11.004], [-1.996, 2.089, 11.024], [-14.102, -2.892, 11.037], [-5.03, 0.816, 11.052], [-17.135, -4.131, 11.056], [-11.088, -1.646, 11.073], [-23.206, -6.586, 11.034], [-7.117, -2.734, 11.152], [-19.209, -7.66, 11.091], [-11.599, -3.343, 11.748], [-23.81, -8.255, 11.672], [-6.557, 1.722, 11.787], [-18.721, -3.348, 11.729], [-5.574, -0.747, 11.913], [-17.577, -5.777, 11.96], [-12.587, -0.866, 11.995], [-24.662, -5.719, 11.904], [-10.016, -1.432, 12.724], [-22.188, -6.442, 12.696], [-2.998, -1.189, 12.725], [-15.168, -6.201, 12.694], [-11.085, 1.221, 12.787], [-23.186, -3.74, 12.683], [-26.228, -4.899, 12.704], [-14.162, -0.046, 12.774], [-6.078, -2.394, 12.739], [-18.206, -7.493, 12.704], [-4.081, 1.305, 12.746], [-16.25, -3.441, 12.642], [-8.525, 0.83, 13.355], [-20.791, -4.238, 13.174], [-1.57, 0.887, 13.322], [-13.658, -4.085, 13.25], [-2.393, 3.389, 13.499], [-14.615, -1.662, 13.75], [-7.534, -1.587, 13.52], [-19.68, -6.608, 13.444], [-6.915, 3.061, 14.15], [-19.13, -2.409, 14.202], [-12.102, -2.101, 14.029], [-24.211, -7.005, 13.98], [-6.08, 0.529, 14.02], [-18.2, -4.606, 14.013], [-8.967, -0.742, 14.162], [-21.131, -5.747, 14.047], [-2.926, 1.813, 14.128], [-15.072, -3.394, 14.1], [-11.078, -4.35, 14.193], [-23.061, -9.099, 14.052], [-4.367, 2.481, 15.068], [-15.889, -4.931, 14.558], [-10.528, -0.224, 14.93], [-22.635, -5.297, 14.998], [-4.321, 3.683, 16.507], [-2.836, 6.305, 16.725], [-9.241, 3.248, 16.626], [-7.744, 5.907, 16.887], [-10.753, 0.674, 16.526], [-15.647, 0.262, 16.678], [-14.21, 2.836, 16.893], [-19.111, 2.438, 16.691], [-22.024, -3.015, 16.656], [-20.592, -0.297, 16.858], [-25.479, -0.74, 16.664], [-5.274, 6.107, 16.55], [-1.732, 3.812, 16.615], [-10.166, 5.654, 16.586], [-6.852, 3.359, 16.308], [-11.705, 3.113, 16.49], [-16.631, 2.751, 16.386], [-13.243, 0.452, 16.355], [-18.102, -0.024, 16.566], [-22.983, -0.627, 16.577], [-19.541, -2.64, 16.323], [-24.605, -3.374, 16.481], [-6.027, 4.787, 18.657], [-4.548, 7.508, 18.672], [-10.991, 4.392, 18.656], [-7.489, 2.152, 18.659], [-12.442, 1.716, 18.632], [-17.392, 1.339, 18.645], [-13.915, -0.934, 18.654], [-18.858, -1.448, 18.654], [-23.811, -1.942, 18.644], [-22.33, 0.84, 18.647], [-25.265, -4.632, 18.662], [-3.565, 5.011, 18.678], [-26.267, -2.152, 18.69], [-8.512, 4.573, 18.734], [-7.03, 7.345, 18.686], [-9.976, 1.915, 18.634], [-14.935, 1.499, 18.747], [-13.459, 4.257, 18.676], [-16.384, -1.169, 18.695], [-21.332, -1.688, 18.726], [-19.851, 1.08, 18.726], [-22.776, -4.378, 18.669], [-4.272, 3.728, 20.774], [-2.809, 6.431, 20.774], [-9.226, 3.278, 20.774], [-7.763, 5.98, 20.774], [-10.689, 0.576, 20.774], [-15.643, 0.125, 20.774], [-14.18, 2.828, 20.774], [-19.134, 2.377, 20.774], [-22.06, -3.027, 20.774], [-20.597, -0.325, 20.774], [-25.551, -0.775, 20.774], [-5.286, 6.206, 20.774], [-1.795, 3.954, 20.774], [-10.24, 5.755, 20.774], [-6.749, 3.503, 20.774], [-11.703, 3.053, 20.774], [-16.657, 2.602, 20.774], [-13.166, 0.351, 20.774], [-18.12, -0.1, 20.774], [-23.074, -0.55, 20.774], [-19.583, -2.802, 20.774], [-24.537, -3.252, 20.774], [-6.018, 4.854, 22.879], [-4.555, 7.557, 22.879], [-10.972, 4.404, 22.879], [-7.481, 2.152, 22.879], [-12.435, 1.702, 22.879], [-17.389, 1.251, 22.879], [-13.898, -1.001, 22.879], [-18.852, -1.451, 22.879], [-23.806, -1.901, 22.879], [-22.342, 0.801, 22.879], [-25.268, -4.604, 22.879], [-3.541, 5.08, 22.88], [-26.282, -2.126, 22.88], [-8.495, 4.629, 22.88], [-7.032, 7.332, 22.88], [-9.958, 1.927, 22.88], [-14.912, 1.477, 22.88], [-13.449, 4.179, 22.88], [-16.375, -1.226, 22.88], [-21.328, -1.676, 22.88], [-19.866, 1.026, 22.88], [-22.792, -4.378, 22.88]]}, "structure_relaxed_by_DFT": {"cell_angstrom": [[-2.028, 4.954, 0.0], [-24.205, -9.908, 0.0], [0.0, 0.0, 28.38]], "elements": ["O", "O", "O", "O", "O", "O", "La", "La", "La", "La", "Al", "Al", "Al", "Al", "O", "O", "O", "O", "O", "O", "O", "O", "O", "O", "O", "O", "La", "La", "La", "La", "Al", "Al", "Al", "Al", "O", "O", "O", "O", "O", "O", "O", "O", "O", "O", "O", "O", "La", "La", "La", "La", "Al", "Al", "Al", "Al", "O", "O", "O", "O", "O", "O", "O", "O", "O", "O", "O", "O", "La", "La", "La", "La", "Al", "Al", "Al", "Al", "O", "O", "O", "O", "O", "O", "O", "O", "O", "O", "O", "O", "La", "La", "La", "La", "Al", "Al", "Al", "Al", "O", "O", "O", "O", "O", "O", "O", "O", "O", "O", "O", "O", "La", "La", "La", "La", "Al", "Al", "Al", "Al", "O", "O", "O", "O", "O", "O", "Al", "Al", "Al", "Al", "Al", "Al", "Al", "Al", "Al", "Al", "Al", "Ru", "Ru", "Ru", "Ru", "Ru", "Ru", "Ru", "Ru", "Ru", "Ru", "Ru", "Al", "Al", "Al", "Al", "Al", "Al", "Al", "Al", "Al", "Al", "Al", "Ru", "Ru", "Ru", "Ru", "Ru", "Ru", "Ru", "Ru", "Ru", "Ru", "Ru", "Al", "Al", "Al", "Al", "Al", "Al", "Al", "Al", "Al", "Al", "Al", "Ru", "Ru", "Ru", "Ru", "Ru", "Ru", "Ru", "Ru", "Ru", "Ru", "Ru", "Al", "Al", "Al", "Al", "Al", "Al", "Al", "Al", "Al", "Al", "Al", "Ru", "Ru", "Ru", "Ru", "Ru", "Ru", "Ru", "Ru", "Ru", "Ru", "Ru"], "positions_angstrom": [[-9.143, -3.412, 5.501], [-21.245, -8.366, 5.501], [-4.887, 3.45, 5.5], [-16.99, -1.504, 5.5], [-2.165, 1.704, 6.619], [-14.267, -3.25, 6.619], [-9.204, 1.975, 6.414], [-21.306, -2.979, 6.414], [-1.154, -0.43, 6.414], [-13.257, -5.385, 6.414], [-4.099, -1.662, 6.667], [-16.202, -6.616, 6.667], [-12.167, 0.79, 6.666], [-24.27, -4.164, 6.666], [-8.427, -0.256, 6.62], [-20.53, -5.211, 6.62], [-12.676, -0.862, 6.94], [-24.778, -5.816, 6.94], [-5.618, -0.837, 6.94], [-17.72, -5.791, 6.94], [-6.52, 1.701, 7.312], [-18.623, -3.254, 7.312], [-11.534, -3.302, 7.31], [-23.637, -8.256, 7.31], [-11.018, 1.032, 8.05], [-23.121, -3.922, 8.05], [-4.028, 1.285, 8.011], [-16.13, -3.669, 8.011], [-10.05, -1.262, 8.011], [-22.152, -6.216, 8.011], [-1.026, 2.49, 7.869], [-13.128, -2.465, 7.869], [-7.066, -0.016, 7.87], [-19.168, -4.97, 7.87], [-3.108, -1.03, 8.05], [-15.211, -5.984, 8.05], [-7.554, -1.738, 8.636], [-19.656, -6.692, 8.636], [-2.582, 3.373, 8.636], [-14.684, -1.581, 8.636], [-1.46, 0.888, 8.992], [-13.562, -4.066, 8.992], [-8.498, 0.82, 8.993], [-20.601, -4.134, 8.993], [-5.961, 0.223, 9.473], [-18.064, -4.731, 9.473], [-11.146, -4.558, 9.594], [-23.248, -9.512, 9.594], [-7.12, 2.866, 9.595], [-19.222, -2.089, 9.595], [-10.082, 1.654, 9.596], [-22.185, -3.3, 9.596], [-2.006, -0.817, 9.596], [-14.108, -5.771, 9.596], [-12.173, -1.861, 9.473], [-24.276, -6.816, 9.473], [-4.518, 2.408, 10.194], [-16.621, -2.546, 10.194], [-9.612, -2.408, 10.194], [-21.715, -7.362, 10.194], [-10.589, 0.071, 10.524], [-22.655, -4.895, 10.488], [-3.467, -0.03, 10.49], [-15.559, -4.97, 10.493], [-2.983, 4.37, 11.142], [-15.063, -0.628, 11.172], [-8.062, -0.408, 11.068], [-20.154, -5.382, 11.017], [-2.014, 2.084, 11.032], [-14.118, -2.898, 11.052], [-5.035, 0.815, 11.047], [-17.139, -4.136, 11.054], [-11.101, -1.647, 11.065], [-23.213, -6.59, 11.034], [-7.124, -2.739, 11.148], [-19.213, -7.661, 11.09], [-11.608, -3.346, 11.73], [-23.807, -8.265, 11.654], [-6.576, 1.715, 11.776], [-18.731, -3.36, 11.71], [-5.573, -0.752, 11.89], [-17.571, -5.788, 11.947], [-12.593, -0.865, 11.976], [-24.671, -5.728, 11.903], [-10.029, -1.418, 12.712], [-22.193, -6.442, 12.7], [-3.004, -1.174, 12.747], [-15.169, -6.201, 12.702], [-11.092, 1.212, 12.766], [-23.193, -3.739, 12.678], [-26.23, -4.897, 12.695], [-14.156, -0.05, 12.763], [-6.082, -2.389, 12.729], [-18.198, -7.493, 12.697], [-4.089, 1.318, 12.734], [-16.251, -3.446, 12.647], [-8.55, 0.839, 13.371], [-20.812, -4.232, 13.179], [-1.578, 0.901, 13.286], [-13.67, -4.11, 13.242], [-2.416, 3.398, 13.512], [-14.605, -1.674, 13.734], [-7.551, -1.568, 13.469], [-19.681, -6.6, 13.417], [-6.937, 3.103, 14.139], [-19.1, -2.42, 14.178], [-12.103, -2.106, 14.026], [-24.223, -7.003, 13.98], [-6.084, 0.527, 14.006], [-18.205, -4.613, 13.999], [-8.99, -0.758, 14.14], [-21.127, -5.749, 14.044], [-2.94, 1.808, 14.118], [-15.072, -3.405, 14.108], [-11.077, -4.342, 14.167], [-23.075, -9.087, 14.045], [-4.394, 2.445, 15.079], [-15.897, -4.938, 14.572], [-10.54, -0.245, 14.962], [-22.612, -5.346, 15.035], [-4.333, 3.661, 16.507], [-2.851, 6.298, 16.75], [-9.262, 3.248, 16.669], [-7.74, 5.885, 16.906], [-10.775, 0.73, 16.517], [-15.661, 0.328, 16.681], [-14.208, 2.856, 16.921], [-19.113, 2.421, 16.72], [-22.031, -3.055, 16.682], [-20.603, -0.282, 16.878], [-25.488, -0.727, 16.674], [-5.271, 6.103, 16.533], [-1.731, 3.811, 16.646], [-10.162, 5.688, 16.626], [-6.869, 3.372, 16.357], [-11.71, 3.186, 16.499], [-16.639, 2.805, 16.356], [-13.248, 0.446, 16.401], [-18.115, -0.003, 16.594], [-22.987, -0.677, 16.596], [-19.55, -2.659, 16.366], [-24.619, -3.377, 16.51], [-6.022, 4.787, 18.66], [-4.544, 7.494, 18.697], [-10.993, 4.394, 18.688], [-7.483, 2.153, 18.69], [-12.444, 1.752, 18.632], [-17.384, 1.388, 18.65], [-13.937, -0.948, 18.659], [-18.879, -1.469, 18.655], [-23.818, -1.961, 18.671], [-22.327, 0.842, 18.656], [-25.266, -4.63, 18.693], [-3.557, 4.999, 18.686], [-26.275, -2.152, 18.695], [-8.513, 4.569, 18.752], [-7.028, 7.348, 18.686], [-9.976, 1.917, 18.658], [-14.924, 1.495, 18.754], [-13.479, 4.29, 18.696], [-16.419, -1.136, 18.685], [-21.342, -1.693, 18.734], [-19.84, 1.072, 18.739], [-22.78, -4.388, 18.687], [-4.276, 3.731, 20.768], [-2.813, 6.433, 20.768], [-9.23, 3.28, 20.768], [-7.767, 5.983, 20.768], [-10.693, 0.578, 20.768], [-15.647, 0.128, 20.768], [-14.184, 2.83, 20.768], [-19.138, 2.38, 20.768], [-22.064, -3.025, 20.768], [-20.601, -0.323, 20.768], [-25.555, -0.773, 20.768], [-5.29, 6.208, 20.768], [-1.799, 3.956, 20.768], [-10.244, 5.758, 20.768], [-6.753, 3.506, 20.768], [-11.707, 3.055, 20.768], [-16.661, 2.605, 20.768], [-13.17, 0.353, 20.768], [-18.124, -0.097, 20.768], [-23.078, -0.548, 20.768], [-19.587, -2.8, 20.768], [-24.541, -3.25, 20.768], [-6.022, 4.857, 22.874], [-4.559, 7.559, 22.874], [-10.976, 4.406, 22.874], [-7.485, 2.154, 22.874], [-12.439, 1.704, 22.874], [-17.393, 1.254, 22.874], [-13.902, -0.998, 22.874], [-18.856, -1.449, 22.874], [-23.81, -1.899, 22.874], [-22.346, 0.803, 22.874], [-25.272, -4.601, 22.874], [-3.545, 5.082, 22.874], [-26.286, -2.124, 22.874], [-8.499, 4.632, 22.874], [-7.036, 7.334, 22.874], [-9.962, 1.929, 22.874], [-14.916, 1.479, 22.874], [-13.453, 4.181, 22.874], [-16.379, -1.223, 22.874], [-21.332, -1.674, 22.874], [-19.87, 1.029, 22.874], [-22.796, -4.376, 22.874]]}, "run_times": ["search of a film's placings with PET-MAD (208 atoms): 246 s on 16 vCPUs (AMD EPYC).", "r²SCAN+rVV10 relaxation of a slab, 5 runs (88 to 208 atoms): 79 to 805 s each on 16 vCPUs (AMD EPYC).", "r²SCAN+rVV10 levels of a slab (208 atoms): 164 s on 16 vCPUs (AMD EPYC)."]}